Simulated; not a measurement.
{"formula": "Sr2Zn2Ga", "space_group": "C2/c", "property": "plasma frequency and Fermi velocity", "method": {"name": "r²SCAN", "program": "The DFT code and BoltzTraP2 26.3.1", "known_error": "In our tests on 28 metals, its plasma frequencies missed the measured ones by 13% in the median and were mostly too high, most of all in the magnets Fe and FeSn, at 1.7 and 2.6 times the measured."}, "notes": ["BoltzTraP2 interpolated the bands from 1651 irreducible k-points. The sums over the Fermi surface are at 300 K, without spin–orbit coupling. The plasma frequency is Drude's, unscreened. All electrons are taken to have one mean free path λ, which isn't calculated. Correlations that make electrons heavier are left out."], "values": {"plasma_frequency_eV": 2.73, "rms_fermi_velocity_1e5_m_per_s": 3.88, "resistivity_times_mean_free_path_1e-16_ohm_m2": 27.8, "lowest_plasma_frequency_eV": 2.14, "highest_plasma_frequency_eV": 3.17, "resistivity_times_mean_free_path_along_best_axis_1e-16_ohm_m2": 21.6, "resistivity_times_mean_free_path_along_worst_axis_1e-16_ohm_m2": 40.8}, "structure": {"cell": {"a": 10.146, "b": 6.144, "c": 8.411, "beta": 101.36}, "sites": [["Sr", "8f", 0.1519, 0.1254, 0.1537], ["Zn", "8f", 0.1298, 0.3676, 0.5012], ["Ga", "4e", 0, 0.614, 0.25]], "relaxed_in": "r²SCAN", "starting_structure": "a calculated one from the Alexandria database"}, "ground_state": {"method": "r²SCAN", "program": "dft", "energy_above_hull_meV_per_atom": 41, "magnetic_order": "none"}, "notes_on_the_results": {"notes": ["The plasma frequency is 3.17 eV at 11° from [10−1], 2.78 along [101] and 2.14 along b, with a root mean square of 2.73. On their own k-mesh, these sums have 0.49 states per eV and atom at the Fermi level.", "The resistivity times λ is 21.6 × 10⁻¹⁶ Ω m² at 8° from [10−1], 26.9 at 3° from [101] and 40.8 along b, with a harmonic mean of 27.8.", "The remaining notes are on the crystal's structure and ground state.", "Another structure of this formula, one from Alexandria in space group C2/m, lies 19 meV per atom below the crystal."]}, "run_times": {"this_property": ["r²SCAN single point with band energies, 7 runs (10 atoms, 192 k-points): from 13 s (bands at 234 k-points) to 77 s (bands at 1,651 k-points) on 16 vCPUs, summing to 3.5 min.", "BoltzTraP2, band interpolation and Boltzmann transport, 4 runs (10 atoms, 5 bands): from 3 s (88 irreducible k-points) to 11 s (1,651 irreducible k-points) on 4 vCPUs, summing to 20 s.", "Together these used 57 vCPU-minutes."]}}